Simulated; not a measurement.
{"formula": "Be2SnSiAs4", "space_group": "I-4", "property": "point defect", "of": {"defect": "Sb on Sn's site"}, "method": {"name": "r²SCAN supercell at one k-point, searched from several starting structures in PBEsol, corrected for its size, and set against HSE06's band edges", "program": "VASP 6.6.1, with our DFT code for the band edges and the permittivity, and pydefect 0.10.1 for the correction"}, "notes": ["Charges from +1 to −1 were calculated, in a supercell of 48 atoms whose images lie 10.2 Å apart. There, at one mean-value k-point, away from Γ, VASP relaxed ten defect structures with PBEsol, and then, with r²SCAN, the best at each charge that the defect held. A relaxation stops, often at its first step in the second functional, once it is predicted to gain under 4 meV more in the first or 8 meV in the second, and that gain is counted. One that runs out of steps may have up to 50 meV left. The size correction (after Kumagai and Oba) uses a static permittivity of 12.0 to 12.1 by axis.", "Only the nearest neighbours are listed, so longer bonds may be left out.", "The remaining notes are on the crystal's structure and ground state.", "With spin–orbit coupling a gap in r²SCAN is usually too narrow, so it needn't be nearer the real one than the gap without."], "caution": "Some of these results are doubtful; see the notes after them.", "values": {"host_band_gap_eV": 1.31, "stable_charges": [1, 0], "transition_levels": [{"charges": "+1/0", "above_valence_band_eV": 1.05, "below_conduction_band_eV": 0.26}], "formation_energy_with_fermi_level_at_valence_band_top_eV": {"+1": 0.06, "0": 1.12}, "formation_energy_with_fermi_level_in_mid_gap_eV": 0.72, "growth_for_these_energies": {"favours_the_defect": "most", "chemical_potentials_from_elements_at_0_K_eV": {"Sb": 0.0, "Sn": -0.29}, "in_equilibrium_with": ["the phases into which the crystal would decompose, in its place", "elemental Sb", "solid BeSnAs₂ from the Materials Project", "solid BeAs₂ (structure by analogy)"]}, "unpaired_electrons": {"+1": 0, "0": 1}}, "structure": {"cell": {"a": 5.475, "c": 10.974}, "sites": [["Be", "2a", 0, 0, 0], ["Be", "2c", 0, 0.5, 0.25], ["Sn", "2b", 0, 0, 0.5], ["Si", "2d", 0, 0.5, 0.75], ["As", "8g", 0.2164, 0.23, 0.1322]], "relaxed_in": "r²SCAN", "starting_structure": "a calculated one from the Open Quantum Materials Database"}, "ground_state": {"method": "r²SCAN", "program": "our DFT code", "energy_above_hull_meV_per_atom": 14, "magnetic_order": "none"}, "notes_on_the_results": {"notes": ["Aligned by the mean electrostatic potential, HSE06's valence-band top lies 0.21 eV below r²SCAN's, and its conduction-band bottom 0.15 eV above r²SCAN's, whose gap is 0.95 eV with the supercell's settings. These values leave out spin–orbit coupling, which narrows the ground state's gap by 0.10 eV. Unless it is said below, a deep level stays put while those edges move, so its depth changes by that edge's shift.", "At a charge of 0 the electron has a wide orbital made of the band's own states, so that electron's energy is counted from the conduction-band bottom, and moves with it from r²SCAN to HSE06.", "At a charge of +1, it has 4 As at 2.60 Å, where Sn had 4 As at 2.59 Å. At a charge of 0, with one unpaired electron and 63% of the atoms' spin on one Sb and four As, it has 4 As at 2.65 Å, where Sn had 4 As at 2.59 Å.", "These energies put the crystal 14 meV per atom above its competing phases of other formulas, which is within the functional's error, so it is taken as level with them, which narrows the chemical potentials' range or fixes them.", "The following capture's numbers are only for information, and aren't settled, since a carrier has a wide orbital, which so small a cell confines. At a charge of 0 the defect can capture a hole from the valence-band top, which frees 1.05 eV. The atoms then move, by 1.1 amu^½ Å in mass-weighted distance, and give 0.09 eV to phonons, so the emission peaks at 0.96 eV. They relax too little within the cell for the phonons' energy to be told from noise, but by a classical estimate the band is 0.16 eV wide at half its height at 300 K. As it came, that energy is 31 meV, for a Huang–Rhys factor of 3.0, which is only for information. The two states' parabolas cross 2.5 eV up, which is the classical barrier to capture without light. Any error in HSE06's gap passes into these energies.", "At a charge of −1 the extra electrons spread widely from each of the search's usual starting structures that settled in PBEsol, whose conduction band lies too low. So four distorted starting structures were relaxed again at a k-point where that band lies 0.52 eV higher. None gave a settled structure with those electrons localised in the gap. A DX centre isn't ruled out.", "With the Fermi level at the valence-band top, the formation energy is 2.44 eV at a charge of −1. By these runs that charge is never stable, and in a larger cell the defect may not keep it.", "The remaining notes are on the crystal's structure and ground state.", "At its size, the gap in r²SCAN is typically 20 to 40% too narrow, by our tests, and can be under half the real one."], "on_the_method": {"known_error": "Twenty donors' levels were 0.15 eV from measured ones on average, but the seven deeper than 0.1 eV were 0.4 off and the worst 1.4; formation energies were 0.5 eV off for Schottky and Frenkel pairs, nearly all in halides, and a like calculation of neutral oxygen vacancies was 0.8 eV off."}}, "run_times": {"this_property": ["Our DFT code, r²SCAN single point (8 atoms, 75 k-points): 7 s on 4 vCPUs (AMD EPYC).", "Our DFT code, HSE06 single point with band energies (8 atoms, 5×5×5 k-mesh, bands at 4 k-points): 92 s on 16 vCPUs (AMD EPYC).", "Our DFT code, r²SCAN single point with band energies (8 atoms, 128 k-points, bands at 4 k-points): 9 s on 4 vCPUs (AMD EPYC).", "Our DFT code, r²SCAN DFPT Γ-point phonons, permittivity and Born charges with their ground state (8 atoms, 128 k-points, 432-point k-mesh for the density and further k-points of its own for the field's response): 82 s on 16 vCPUs (AMD EPYC).", "pydefect, finite-size charge corrections, 12 runs: 2 to 3 s each on 4 vCPUs, summing to 29 s.", "Its runs, timed or not, include those on the perfect crystal, and any on an element, but not those behind its hull of competing phases."]}}